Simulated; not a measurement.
{"property": "core-level binding energies and their shifts (XPS)", "surface": "GaN(0001), with three Cl for every four top Ga atoms", "species": "The face's own top atoms, with nothing added.", "structure_from": "r²SCAN+rVV10 in our DFT code relaxed it.", "series": ["Core levels of GaN(0001), changing how the surface is ended"], "slab": "The slab was cut from the bulk crystal, with 4 bilayers, and H on three in four of the back's N atoms, which fills its bands. The lowest 2 bilayers and those H are held. The best arrangements from annealing with the learned potential PET-MAD-S were at most 0.01 eV lower in DFT. Here its cell has 48 N, 48 Ga, 9 H and 9 Cl in all, on 1.05 nm². The slab is undoped, so the field of the crystal's spontaneous polarisation isn't screened by carriers. In the pattern that was calculated for this cell, two Cl in three lean into uneven bridges.", "definition": "A binding energy is the energy that takes one electron out of that atom's core shell, with the other electrons relaxed and the nuclei held, as in the main line of an X-ray photoelectron spectrum (XPS). It counts from the clean face's vacuum level, with the substrate's own lines held where they are on the clean face, as spectra are aligned in practice. A measured spectrum counts from the sample's Fermi level, and so lies several eV lower, so it's the distances between the lines here, the substrate's included, that compare with one. A shift is this line less the other, so that a positive one is a higher binding energy. Its initial-state part is the change in the depth of the shell's Kohn–Sham level without a hole, and its final-state part is the rest, which is negative where the hole is better screened. Satellites, multiplets and vibrations are left out.", "method": "Plane-wave PAW DFT in VASP 6.6.1, in r²SCAN, HSE06 and PBEsol, all on that one structure, with a cutoff of 450 eV, real-space projectors, Gaussian smearing of 0.05 eV, a shifted 2×2 mesh, and the Coulomb kernel cut off across the vacuum. The PAW files are N_GW, Ga_d, H and Cl_GW. Each energy is the difference of two self-consistent total energies, with and without the hole (ΔSCF). The hole is spherical and has no spin, and the rest of the core is frozen. The runs have no spin. The electron leaves the slab. Our own classical correction turns the thin slab, with a hole in every cell, into a thick solid with one hole. It treats the hole as a charge in a layered dielectric (after Komsa and Pasquarello, Phys. Rev. Lett. 110, 095505, 2013), whose permittivity is the slab's own answer to a field in r²SCAN. With a hole the bands' fillings are held, with few or no empty bands, so VASP's warnings of too few bands and of their order are expected. The energy is minimised until a step gains under 3 meV, or for at most 16 steps (twice, if those still gain over 30), in PBEsol from the ground state's orbitals, and then in each other functional from the last one's. That aims at the state which grows out of the ground state, though where the hole pulls an empty level down, electrons can drift into it. HSE06 took one point of that mesh, plus r²SCAN's change from there to the whole mesh. Charges are Bader's, from critic2, and count the hole's own. They're only a rough guide to a shift, since a hole makes its atom's basin swell, and the border between two atoms of one element moves easily. A bond here is a distance within about 0.4 Å of the sum of two covalent radii.", "scale": "The calculation gives only differences, so each functional is made to match one measured line of each element, which no shift depends on: Cl 2p3/2 at 207.39 eV in HCl gas (as given by Beach, 1985); Ga 2p3/2 at 1116.4 eV from the Fermi level in gallium (as given by the X-Ray Data Booklet), with HSE06 made to match r²SCAN on GaMe3 gas instead; N 1s at 405.52 eV in NH3 gas (as given by Jana and Herbert, 2023). ", "known_errors": "Our lab check was on OH, water and small molecules on oxides, half of them on TiO₂. r²SCAN missed 14 measured shifts between two lines of one element in one sample by 0.30 eV on average, or 11% of their mean size (HSE06 by 0.31 eV and PBEsol by 0.29 eV), and by 1.1 at most, and had the right sign in 14 of the 14 of 0.2 eV or more. It missed 4 distances between lines of unlike elements by 0.34 eV on average, or 0.16% (HSE06 by 0.26 eV and PBEsol by 0.53 eV), and by 0.5 at most. That met our own marks. It had no case like this one, with such a species on this sort of substrate, so these values' errors may be larger. The scale of Ga is set in a metallic crystal, and carries over to other materials less well. On such scales r²SCAN's binding energies of gases were off from measurements by -0.1 to +0.1 eV for Sn, -1.2 to -0.3 eV for Ti, -1.1 to -0.3 eV for Cr, +0.3 to +0.4 eV for Fe and +0.2 to +0.9 eV for Co (at most 0.3%), and no other element was tested. A distance between such a line and another element's has that error too, and shifts between like compounds should be surer. On the molecules by which we chose the PAW files, r²SCAN's shifts differed on average from those of all-electron PySCF, whose whole core relaxes, by 0.09 eV for Cl (3%; 7 molecules; 0.03 eV in the final-state part alone), 0.04 eV for Ga (2%; 4 molecules; 0.29 eV in the final-state part alone) and 0.04 eV for N (1%; 8 molecules; 0.02 eV in the final-state part alone). In tests on a few insulators and semiconductors, a line moved by 0.03 eV on average and 0.16 at most with the holes twice as far apart, at the same coverage (21 holes, in PBEsol); by 0.03 eV on average and 0.10 at most with a thicker slab (9 holes, in PBEsol); by 0.01 eV on average and 0.08 at most with a finer k-mesh (15 holes, in PBEsol); by 0.03 eV on average and 0.13 at most with a cutoff of 600 eV and exact projectors (9 holes, in r²SCAN). Between our thin slabs of one compound, the distance of the substrate's own lines from each other varies by up to about 0.4 eV (0.7 in SrTiO₃). A line also depends on its structure: bonds 0.02 Å shorter moved one molecule's Hf 4f by 0.22 eV.", "substrate": {"about": "Its own lines are of a hole on one atom near the clean slab's middle, which is only 6 Å under its outermost atoms, moved by their initial-state shifts to the mean of that element's atoms there.", "doubt": "This polar slab has a field of its own, which tilted the inner levels by about 0.12 eV a bilayer in a PBEsol test of one ending. That lowers the top's lines against the substrate's own by roughly 0.2 eV, which isn't taken out, and can be most of a shift.", "binding_energy_eV": {"Ga 2p3/2": {"r²SCAN": 1123.5, "HSE06": 1123.59, "PBEsol": 1123.24}, "N 1s": {"r²SCAN": 403.5, "HSE06": 403.64, "PBEsol": 403.62}}, "standard_deviation_of_those_atoms'_levels_in_r²SCAN_eV": {"Ga": 0.07, "N": 0.01}, "electronic_permittivity_in_the_slab's_middle_in_r²SCAN": 5.4}, "lines": [{"line": "Cl 2p3/2", "atom": "Cl1", "which_is": "Cl bonded to Ga", "atoms_like_it_with_itself": 3, "bond_lengths_ang": {"Ga": [2.17]}, "height_over_the_clean_face's_outermost_heavy_atom_ang": 0.0, "binding_energy_eV": {"r²SCAN": 204.38, "HSE06": 204.4, "PBEsol": 204.33}, "in_r²SCAN": {"bader_charge_without_and_with_the_hole_e": [-0.6, 0.08], "correction_for_the_hole's_images_already_included_eV": 3.11}}, {"line": "Cl 2p3/2", "atom": "Cl2", "which_is": "Cl bonded to Ga", "atoms_like_it_with_itself": 3, "bond_lengths_ang": {"Ga": [2.29]}, "height_over_the_clean_face's_outermost_heavy_atom_ang": -0.2, "binding_energy_eV": {"r²SCAN": 204.82, "HSE06": 204.86, "PBEsol": 204.76}, "in_r²SCAN": {"bader_charge_without_and_with_the_hole_e": [-0.59, 0.04], "correction_for_the_hole's_images_already_included_eV": 3.06}}, {"line": "Ga 2p3/2", "atom": "Ga3", "which_is": "Ga bonded to 3 N and Cl", "atoms_like_it_with_itself": 12, "bond_lengths_ang": {"N": [1.94, 1.95, 1.96], "Cl": [2.29]}, "height_over_the_clean_face's_outermost_heavy_atom_ang": -2.1, "binding_energy_eV": {"r²SCAN": 1123.91, "HSE06": 1124.02, "PBEsol": 1123.61}, "shifts": [{"from": "the substrate's own line", "eV": {"r²SCAN": 0.41, "HSE06": 0.43, "PBEsol": 0.37}, "initial-state_part_in_r²SCAN_eV": 0.24, "final-state_part_in_r²SCAN_eV": 0.17}], "in_r²SCAN": {"bader_charge_without_and_with_the_hole_e": [1.63, 1.92], "range_of_the_like_atoms'_initial-state_shifts_from_this_one_eV": [-0.35, 0.24], "correction_for_the_hole's_images_already_included_eV": 2.94}}, {"line": "N 1s", "atom": "N4", "which_is": "N bonded to 4 Ga", "atoms_like_it_with_itself": 12, "bond_lengths_ang": {"Ga": [1.94, 1.94, 1.94, 1.95]}, "height_over_the_clean_face's_outermost_heavy_atom_ang": -2.8, "binding_energy_eV": {"r²SCAN": 403.45, "HSE06": 403.58, "PBEsol": 403.57}, "shifts": [{"from": "the substrate's own line", "eV": {"r²SCAN": -0.05, "HSE06": -0.07, "PBEsol": -0.05}, "initial-state_part_in_r²SCAN_eV": -0.12, "final-state_part_in_r²SCAN_eV": 0.07}], "in_r²SCAN": {"bader_charge_without_and_with_the_hole_e": [-1.59, -1.34], "range_of_the_like_atoms'_initial-state_shifts_from_this_one_eV": [-0.08, 0.17], "correction_for_the_hole's_images_already_included_eV": 2.92}}, {"line": "Cl 2p3/2", "atom": "Cl5", "which_is": "Cl bonded to 2 Ga", "atoms_like_it_with_itself": 3, "bond_lengths_ang": {"Ga": [2.3, 2.58]}, "height_over_the_clean_face's_outermost_heavy_atom_ang": -0.3, "binding_energy_eV": {"r²SCAN": 204.92, "HSE06": 204.96, "PBEsol": 204.86}, "in_r²SCAN": {"bader_charge_without_and_with_the_hole_e": [-0.58, 0.04], "correction_for_the_hole's_images_already_included_eV": 3.05}}], "agreement_of_the_functionals": {"shifts_whose_sign_they_agree_on": 1, "shifts_whose_sign_they_disagree_on": 0, "other_shifts_within_0.1_eV_of_zero_in_one_or_more": 1, "their_mean_span": "0.04 eV, or 17% of the shifts' mean size"}, "structure": {"about": "In Å, with z along the outward normal. The atoms with lines are numbered, and the slab's nearest atoms follow.", "cell_ang": [[11.006, 0.0, 0.0], [-5.503, 9.531, 0.0], [0.0, 0.0, 22.0]], "atoms": ["Cl1 0.00 0.00 0.00", "Cl2 -7.29 0.26 -0.24", "Ga3 -5.97 -3.20 -2.14", "N4 -1.42 1.52 -2.76", "Cl5 -1.84 -2.90 -0.27", "N -6.92 -1.66 -2.82", "Ga -3.25 1.46 -2.12", "Ga -0.46 -0.04 -2.12", "Ga -0.55 3.13 -2.12", "Ga -1.42 1.52 -4.71", "N -6.97 -4.76 -2.74", "N -4.13 -3.35 -2.81", "Ga -6.06 -0.06 -2.14", "Cl -5.08 -2.30 -0.24", "Ga -0.62 -3.21 -2.19", "Ga -3.27 -1.75 -2.09", "Ga -8.67 1.55 -2.09", "N -1.45 -1.57 -2.83", "N -6.86 1.61 -2.81", "N -4.23 -6.49 -2.83", "N -4.08 3.08 -2.83", "N -9.59 -0.07 -2.74", "Ga -8.74 -1.71 -2.14", "Cl -8.40 -2.93 -0.23", "Ga -3.23 -4.95 -2.20", "Ga -4.15 -3.28 -4.75", "Ga -6.92 -1.66 -4.75", "Ga -6.94 -4.81 -4.71", "N -3.25 1.48 -5.38"]}, "run_times": ["the ground state of a slab in VASP, in PBEsol and then r²SCAN, with its answer to a field (114 atoms): 1,991 s on 16 vCPUs (AMD EPYC).", "the ground state of a slab in VASP, in PBEsol and then r²SCAN and then HSE06 (114 atoms): 4,496 s on 16 vCPUs (AMD EPYC).", "a core hole of a slab in VASP, in PBEsol and then r²SCAN, 7 runs (114 atoms): 434 to 794 s each on 16 vCPUs (AMD EPYC, Intel Xeon).", "a core hole of a slab in VASP, in PBEsol and then r²SCAN and then HSE06, 7 runs (114 atoms): 1,785 to 3,195 s each on 16 vCPUs (AMD EPYC, Intel Xeon)."]}